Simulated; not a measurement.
{"formula": "Sr2PoBr2", "space_group": "P-3m1", "property": "electric field gradients and quadrupole couplings", "method": {"name": "r²SCAN+rVV10", "program": "dft", "known_error": "In our tests on 74 crystals, 83 quadrupole couplings of various elements lay typically 10% from the measured ones, and within 25% four times in five, though small ones can be far off."}, "notes": ["The gradients are for atoms at rest. Vzz is the tensor's principal value of largest size. A coupling is the size of eQVzz/h, for the isotope's tabulated quadrupole moment Q (Stone, IAEA, INDC(NDS)-0833, 2021).", "Spin–orbit coupling is left out, which can move the gradients at and beside Po. In our tests it moved some heavy elements' by next to nothing, and Bi's in Bi₂Se₃ by over half.", "We haven't compared a gradient at Po with measurement, so the known error doesn't cover it.", "The remaining notes are on the crystal's structure and ground state.", "Nearly all the compounds of Po from which the hull is built are copies of like elements' compounds, so a missing competing phase is likelier than usual.", "Without spin–orbit coupling, the gap in r²SCAN+rVV10 of a compound of Pb, Bi or Po can be far wider than the real one, as it is in PbTe and Bi₂Te₃.", "With spin–orbit coupling a gap in r²SCAN+rVV10 is usually too narrow, so it needn't be nearer the real one than the gap without."], "caution": "The crystal's structure or ground state is in some doubt; see the notes after the results.", "values": {"sites": {"Sr": {"Vzz_1e21_V_per_m2": 1.7, "asymmetry": 0.0, "isotope": "87Sr", "quadrupole_coupling_size_MHz": 12.5, "highest_NQR_line_MHz": 2.09}, "Po": {"Vzz_1e21_V_per_m2": -6.24, "asymmetry": 0.0}, "Br": {"Vzz_1e21_V_per_m2": -1.68, "asymmetry": 0.0, "Vzz_axis": "along c (towards a neighbouring Sr)", "isotope": "79Br", "quadrupole_coupling_size_MHz": 12.6, "highest_NQR_line_MHz": 6.28}}}, "structure": {"cell": {"a": 4.938, "c": 8.47}, "sites": [["Sr", "2d", "1/3", "2/3", 0.2304], ["Po", "1a", 0, 0, 0], ["Br", "2d", "1/3", "2/3", 0.6291]], "relaxed_in": "r²SCAN+rVV10", "starting_structure": "a guess, made by putting other elements into another crystal's structure, with its cell estimated from like compounds, by learned potentials and a fit to DFT's volumes"}, "ground_state": {"method": "r²SCAN+rVV10", "program": "dft", "energy_above_hull_meV_per_atom": 25, "magnetic_order": "none"}, "notes_on_the_results": {"notes": ["By Löwdin's projections, Br's p orbital along the axis of Vzz holds 1.82 electrons, and the two across it 1.81 each on average. These counts move charge from anions to cations, so they compare only between sites with like neighbours, and to about 0.03 electron. In our tests an imbalance of under 0.2 electron followed the gradient poorly.", "The remaining notes are on the crystal's structure and ground state.", "The crystal's relaxation moved far from the starting structure.", "The crystal's strongest bonds, judged by their lengths, formed layers before its relaxation, and now form a three-dimensional network."]}, "run_times": {"this_property": ["r²SCAN+rVV10 single point with electric field gradients (5 atoms, 243 k-points): 16 s on 4 vCPUs (Intel Xeon).", "r²SCAN+rVV10 single point (5 atoms, 243 k-points): 12 s on 4 vCPUs (Intel Xeon).", "Together these used 1.9 vCPU-minutes."]}}